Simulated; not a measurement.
{"material": "amorphous SiO₂/largely crystalline HfO₂ with an oxide layer of 75% Y and 25% Ga", "family": "dipole layers between amorphous silica and largely crystalline hafnia", "design": {"dopant": "Ga", "codopant": "Y", "share": 75}, "added_cations_1e14_per_cm2": {"Ga": 1.81, "Y": 5.44}, "method": "Learned potentials made this structure. NEP89 quenched the two films, and PET-MAD relaxed them, and then, with every mass set to 25 u, melted the middle of the stack at 5000 K, held it at 3200 K for 4.5 ps, cooled it to 1400 K in 9 ps and then to 100 K, and relaxed it. r²SCAN at 500 eV (PAW, Γ point, dipole correction) then relaxed it for up to 12 steps, towards 0.12 eV/Å. Atoms tagged 0 stayed where the potentials put them, and those tagged 2 moved as one body. The undoped stacks' and crystalline oxides' values were calculated beforehand in the DFT code, with the same PAW files. A threshold shift is the vacuum step of a blank, which is the same stack with a layer of HfO₂, less this stack's.", "check_against_measurements": "This method missed its check: for six elements, differences between mean shifts were 0.32 V off, where 0.25 was allowed and predicting no change gives 0.44. That supports a large change's direction, and not its size. The other quantities are unchecked. No measured shift was compared for Ga. Measured with Y alone, in other stacks: −0.14 V for 0.1 nm of its oxide, and −0.22 V for 0.7 nm (Zheng et al., IEEE Transactions on Electron Devices, 2022).", "limits": "There is no silicon channel, gate metal or fixed charge, and the layer was put at the interface by hand. The potentials have no explicit long-range electrostatics. PET-MAD's energies favour large dipoles more than r²SCAN's do, so it probably exaggerates differences between layers. The slab's free faces can set its gap. The melt's height is fixed by an assumed volume for each oxide, which the added thickness mostly repeats.", "note": "This is one small glass. Its step scatters from glass to glass by 0.6 to 1.2 V, depending on the layer, so only the mean of many is a prediction. A state's shares are as the DFT code divides it among the atoms, and another division would give other shares.", "zero_of_the_shifts": "The blank only adds HfO₂ to HfO₂, which should shift nothing, yet its vacuum step lies 0.26 ± 0.05 V from that of the stack with no layer, for an unknown cause. So the zero of these shifts is unsure by about that much, and those from the blank were mostly more negative than the measured ones. This layer's mean shift is negative from the blank and positive from the stack with no layer, so the calculation doesn't show which way it moves a threshold.", "threshold_shift_of_all_cells_V": {"mean": -0.229, "standard_error": 0.067, "cells": 128, "mean_from_the_stack_with_no_layer": 0.036}, "r2SCAN": {"vacuum_step_hafnia_less_silica_eV": -1.331, "slab_gap_eV": 4.403, "highest_filled_state_shares": {"O": 0.94, "Si": 0.0, "Hf": 0.02, "Y": 0.02, "Ga": 0.01}, "lowest_empty_state_shares": {"O": 0.42, "Si": 0.0, "Hf": 0.53, "Y": 0.04, "Ga": 0.0}, "threshold_shift_V": 0.784, "largest_force_left_eV_per_angstrom": 0.118, "dopants": {"Ga": {"effective_coordination_number": 4.36, "oxygen_bond_angstrom": 1.869, "share_of_its_oxygens_on_Si": 0.5, "share_of_its_oxygens_on_Hf": 0.38}, "Y": {"effective_coordination_number": 5.25, "oxygen_bond_angstrom": 2.257, "share_of_its_oxygens_on_Si": 0.48, "share_of_its_oxygens_on_Hf": 0.59}}, "Si_O_Si_bridges": 41, "oxygens_on_one_Si": 14, "O_O_bonds": 0}, "structure_from_the_learned_potentials": {"cell_angstrom": [10.5, 10.5, 29.0], "elements": "O O Si Si O O O O O Si O O O Si Si Si O O Si O Si O O Si O Si O Si O O O O O O O Si Si O Si O Si Si Si O O O Si Si O Si O O O O Si O O Si O O O O O O Si O O O O O Si O Hf O O O O Hf Hf Hf O O O O O Hf O Hf O Hf O O O O Hf Hf O O Hf O O O Hf Hf Hf O O O O Hf O O Hf O O Hf Hf O O O O O O O O Hf O Hf O O O O Hf O O O Hf Hf O Hf O O Hf O Y O Y O Ga Ga O O O O O O O O Y O Y Y Y O", "tags": "01011100010100111110101100111011011000000010000101000001101110110101001122121222111121212111222212121112122211222112112212211112111212212221121211111111111111111111", "positions_angstrom": [[4.548, 9.423, 6.407], [9.861, 3.477, 9.456], [1.286, 8.733, 9.016], [0.366, 2.301, 9.963], [3.955, 0.543, 13.656], [3.768, 1.569, 11.095], [8.358, 1.677, 8.577], [8.595, 7.397, 7.87], [8.01, 4.345, 7.682], [4.51, 5.575, 10.239], [7.079, 8.586, 5.917], [10.225, 1.014, 10.749], [4.397, 6.359, 8.794], [4.321, 5.8, 7.297], [2.4, 7.539, 15.295], [3.419, 0.326, 12.109], [8.884, 8.826, 10.033], [5.822, 6.348, 10.889], [9.127, 5.765, 12.023], [0.946, 1.65, 8.559], [9.353, 7.392, 9.341], [2.76, 8.645, 8.328], [5.963, 1.517, 9.805], [3.131, 1.168, 14.886], [8.089, 6.135, 5.691], [7.242, 4.876, 6.338], [7.652, 0.194, 11.794], [4.533, 2.314, 9.861], [3.897, 9.387, 11.651], [6.336, 0.711, 5.435], [9.374, 8.757, 17.619], [3.278, 5.941, 11.175], [6.229, 2.314, 7.474], [0.904, 7.066, 15.778], [10.392, 2.344, 13.656], [0.662, 1.818, 6.948], [0.393, 9.435, 6.341], [3.767, 2.085, 8.409], [6.037, 2.273, 5.877], [2.039, 2.406, 6.372], [8.977, 3.139, 8.146], [6.831, 1.205, 8.475], [0.566, 10.357, 11.502], [0.237, 0.528, 6.042], [6.647, 10.227, 7.854], [4.456, 2.57, 5.736], [3.451, 2.866, 6.991], [8.356, 9.322, 11.483], [1.895, 8.942, 5.899], [0.532, 3.525, 12.598], [9.952, 2.892, 6.863], [6.951, 3.549, 5.365], [3.434, 4.455, 7.274], [9.718, 8.455, 5.748], [8.378, 7.651, 6.283], [4.717, 3.936, 10.084], [1.214, 2.975, 11.19], [3.227, 8.516, 6.754], [9.876, 9.57, 12.374], [9.925, 6.797, 12.944], [1.774, 0.401, 12.392], [3.613, 6.975, 6.427], [4.598, 4.073, 14.854], [5.523, 6.99, 13.446], [6.135, 9.835, 6.356], [8.967, 6.241, 10.435], [0.512, 7.299, 9.192], [7.498, 8.123, 12.138], [0.296, 9.447, 7.954], [5.799, 5.492, 6.731], [6.581, 6.78, 12.245], [1.319, 9.397, 10.458], [1.613, 0.218, 22.105], [5.448, 8.973, 21.626], [1.32, 7.195, 20.02], [0.245, 0.222, 23.578], [6.163, 6.486, 17.395], [9.45, 1.968, 23.205], [1.612, 7.219, 22.104], [9.45, 8.967, 23.208], [1.651, 4.096, 16.186], [1.294, 2.065, 17.839], [3.99, 2.852, 18.737], [9.299, 7.226, 19.618], [5.493, 7.222, 23.584], [2.523, 7.247, 18.347], [8.305, 0.218, 23.634], [2.38, 3.85, 18.193], [2.725, 1.968, 21.822], [10.161, 5.392, 19.619], [6.526, 3.677, 19.856], [9.402, 0.269, 19.114], [0.246, 7.221, 23.579], [8.305, 3.719, 23.632], [4.197, 8.967, 23.209], [6.862, 7.219, 22.11], [3.212, 8.134, 16.554], [0.198, 5.474, 21.621], [10.481, 8.97, 19.46], [7.973, 1.969, 21.822], [4.102, 7.695, 19.377], [6.532, 3.948, 16.599], [0.587, 2.379, 15.643], [1.613, 3.719, 22.105], [5.597, 9.079, 19.485], [8.304, 7.218, 23.635], [5.493, 0.22, 23.583], [7.974, 5.47, 21.821], [6.822, 9.152, 17.821], [8.214, 3.254, 17.449], [7.976, 8.968, 21.822], [5.494, 3.72, 23.584], [4.197, 5.468, 23.21], [8.734, 10.049, 15.18], [1.335, 3.784, 19.941], [4.198, 1.967, 23.211], [8.345, 10.442, 17.176], [3.52, 5.472, 18.058], [0.198, 8.973, 21.622], [5.447, 5.473, 21.627], [0.869, 5.63, 18.053], [0.245, 3.72, 23.577], [3.052, 3.719, 23.632], [6.725, 7.28, 19.873], [9.348, 3.405, 19.234], [0.094, 1.812, 19.533], [9.506, 3.846, 15.854], [6.862, 0.218, 22.111], [6.688, 0.213, 20.105], [8.76, 5.372, 17.939], [7.044, 1.605, 17.866], [3.053, 0.218, 23.633], [10.112, 5.636, 16.358], [0.198, 1.973, 21.62], [2.726, 8.969, 21.818], [1.393, 0.26, 19.976], [9.449, 5.468, 23.207], [6.861, 3.719, 22.11], [5.446, 1.974, 21.626], [5.663, 1.87, 19.412], [1.432, 8.974, 18.13], [3.052, 7.218, 23.632], [7.893, 7.345, 17.994], [2.725, 5.469, 21.82], [5.374, 5.549, 19.269], [4.437, 0.137, 18.942], [3.47, 7.519, 12.557], [1.805, 0.527, 15.655], [2.792, 4.396, 14.586], [5.548, 2.649, 15.608], [4.171, 1.441, 16.127], [7.606, 5.595, 12.662], [6.84, 1.893, 14.67], [2.398, 2.515, 14.4], [8.64, 6.875, 15.825], [9.442, 1.64, 16.759], [1.432, 4.61, 13.368], [9.672, 4.252, 12.1], [5.821, 5.814, 15.398], [1.981, 8.427, 14.014], [8.36, 1.122, 13.604], [2.649, 0.25, 17.81], [10.008, 8.304, 14.43], [3.29, 6.28, 14.73]]}, "structure_after_r2SCAN": {"cell_angstrom": [10.5, 10.5, 29.0], "elements": "O O Si Si O O O O O Si O O O Si Si Si O O Si O Si O O Si O Si O Si O O O O O O O Si Si O Si O Si Si Si O O O Si Si O Si O O O O Si O O Si O O O O O O Si O O O O O Si O Hf O O O O Hf Hf Hf O O O O O Hf O Hf O Hf O O O O Hf Hf O O Hf O O O Hf Hf Hf O O O O Hf O O Hf O O Hf Hf O O O O O O O O Hf O Hf O O O O Hf O O O Hf Hf O Hf O O Hf O Y O Y O Ga Ga O O O O O O O O Y O Y Y Y O", "tags": "01011100010100111110101100111011011000000010000101000001101110110101001122121222111121212111222212121112122211222112112212211112111212212221121211111111111111111111", "positions_angstrom": [[4.548, 9.423, 6.407], [9.858, 3.5, 9.442], [1.286, 8.733, 9.016], [0.392, 2.351, 9.931], [4.132, 0.522, 13.49], [3.771, 1.704, 11.076], [8.358, 1.677, 8.577], [8.595, 7.397, 7.87], [8.01, 4.345, 7.682], [4.508, 5.568, 10.225], [7.079, 8.586, 5.917], [10.264, 1.088, 10.761], [4.397, 6.359, 8.794], [4.321, 5.8, 7.297], [2.639, 7.581, 14.954], [3.49, 0.376, 11.98], [8.931, 8.868, 9.984], [5.703, 6.458, 10.993], [9.168, 5.844, 11.999], [0.946, 1.65, 8.559], [9.362, 7.415, 9.325], [2.76, 8.645, 8.328], [5.966, 1.523, 9.798], [3.345, 1.238, 14.692], [8.089, 6.135, 5.691], [7.242, 4.876, 6.338], [7.692, 0.256, 11.677], [4.565, 2.356, 9.828], [3.972, 9.5, 11.371], [6.336, 0.711, 5.435], [9.849, 8.996, 17.286], [3.224, 5.872, 11.106], [6.229, 2.314, 7.474], [1.228, 7.222, 15.641], [10.519, 2.364, 13.515], [0.662, 1.818, 6.948], [0.393, 9.435, 6.341], [3.767, 2.085, 8.409], [6.037, 2.273, 5.877], [2.039, 2.406, 6.372], [8.977, 3.139, 8.146], [6.831, 1.205, 8.475], [0.619, 10.414, 11.47], [0.237, 0.528, 6.042], [6.647, 10.227, 7.854], [4.456, 2.57, 5.736], [3.451, 2.866, 6.991], [8.405, 9.379, 11.424], [1.895, 8.942, 5.899], [0.549, 3.591, 12.488], [9.952, 2.892, 6.863], [6.951, 3.549, 5.365], [3.434, 4.455, 7.274], [9.718, 8.455, 5.748], [8.378, 7.651, 6.283], [4.824, 3.966, 10.036], [1.267, 3.068, 11.098], [3.227, 8.516, 6.754], [9.914, 9.638, 12.311], [10.005, 6.875, 12.891], [1.856, 0.444, 12.322], [3.613, 6.975, 6.427], [4.744, 4.184, 14.664], [5.602, 7.191, 13.476], [6.135, 9.835, 6.356], [8.959, 6.277, 10.409], [0.512, 7.299, 9.192], [7.538, 8.194, 12.074], [0.296, 9.447, 7.954], [5.799, 5.492, 6.731], [6.626, 6.87, 12.282], [1.329, 9.42, 10.438], [2.058, 0.331, 21.755], [5.893, 9.085, 21.276], [1.775, 7.298, 19.673], [0.69, 0.335, 23.228], [6.611, 6.716, 17.129], [9.895, 2.08, 22.856], [2.057, 7.331, 21.754], [9.895, 9.079, 22.858], [1.845, 4.177, 15.893], [1.713, 2.227, 17.555], [4.346, 2.972, 18.505], [9.763, 7.383, 19.253], [5.938, 7.334, 23.234], [2.933, 7.313, 17.991], [8.75, 0.33, 23.284], [2.763, 3.967, 17.869], [3.17, 2.081, 21.472], [10.583, 5.516, 19.318], [7.018, 3.76, 19.464], [9.753, 0.302, 19.019], [0.691, 7.334, 23.229], [8.75, 3.831, 23.282], [4.642, 9.079, 22.859], [7.307, 7.331, 21.76], [3.746, 7.937, 16.087], [0.643, 5.587, 21.271], [10.958, 9.091, 19.109], [8.418, 2.081, 21.472], [4.532, 7.736, 18.995], [6.605, 4.144, 16.638], [0.796, 2.439, 15.473], [2.058, 3.831, 21.755], [6.021, 9.14, 19.162], [8.749, 7.33, 23.285], [5.938, 0.333, 23.233], [8.419, 5.582, 21.471], [7.258, 9.284, 17.527], [8.408, 3.472, 17.335], [8.421, 9.08, 21.472], [5.939, 3.833, 23.234], [4.642, 5.58, 22.86], [9.097, 10.376, 15.015], [1.78, 3.95, 19.617], [4.643, 2.08, 22.861], [8.709, 10.644, 17.004], [3.997, 5.554, 17.504], [0.643, 9.085, 21.272], [5.892, 5.586, 21.277], [1.294, 5.709, 17.741], [0.69, 3.832, 23.227], [3.497, 3.832, 23.282], [7.168, 7.382, 19.57], [9.731, 3.586, 19.064], [0.386, 1.92, 19.147], [9.688, 3.88, 15.668], [7.307, 0.33, 21.761], [7.088, 0.304, 19.769], [9.156, 5.495, 17.672], [7.358, 1.724, 17.598], [3.498, 0.33, 23.283], [10.492, 5.647, 16.056], [0.643, 2.086, 21.27], [3.171, 9.081, 21.468], [1.796, 0.401, 19.602], [9.894, 5.581, 22.857], [7.306, 3.831, 21.76], [5.891, 2.086, 21.276], [6.011, 1.947, 19.129], [1.967, 9.065, 17.766], [3.497, 7.331, 23.282], [8.376, 7.505, 17.632], [3.17, 5.581, 21.47], [5.851, 5.624, 18.88], [4.859, 0.215, 18.642], [3.652, 7.6, 12.256], [2.047, 0.592, 15.482], [2.948, 4.393, 14.24], [5.77, 2.881, 15.494], [4.392, 1.596, 15.906], [7.646, 5.676, 12.616], [7.147, 2.132, 14.67], [2.588, 2.542, 14.127], [9.119, 7.048, 15.664], [9.875, 1.844, 16.95], [1.397, 4.666, 13.298], [9.664, 4.3, 12.051], [5.385, 6.14, 15.482], [2.202, 8.544, 13.749], [8.47, 1.3, 13.394], [3.042, 0.451, 17.615], [10.262, 8.472, 14.358], [3.309, 6.267, 14.267]]}, "run_times": ["melt and quench of 2 cells with the learned potential PET-MAD, 64 runs (164 atoms): 2,831 to 5,038 s each on 4 vCPUs (AMD EPYC, Intel Xeon).", "r²SCAN relaxation, 128 runs (164 atoms): 103 to 878 s each on 16 vCPUs (AMD EPYC, Intel Xeon).", "HSE06 single point, 4 runs (164 atoms): 434 to 702 s each on 16 vCPUs (AMD EPYC, Intel Xeon)."]}